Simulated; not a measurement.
{"formula": "Ni2AgZn9", "space_group": "P4/mmm", "property": "Bader charges", "method": {"name": "r²SCAN, with Bader's analysis of the density", "program": "our DFT code", "known_error": "In our tests on over 100 crystals, our DFT code's and VASP's mean charges of an element differed by 0.01 e in the median, and by about 0.3 e at most, in perchlorates, where our DFT code's match a calculation with all the electrons."}, "notes": ["A Bader charge is not an oxidation state: in a salt it's usually smaller, and in an alloy it also counts how the atoms share the space.", "Our own script averages the atoms' charges, and gives any maximum of the density on a bond between two like atoms of a non-metal or metalloid to those atoms.", "Electrons between the atoms, as in an electride, count as an atom's unless the density has a maximum there."], "values": {"mean_charges_e": {"Ni": -0.29, "Ag": -0.37, "Zn": 0.11}, "mean_basin_volumes_Å3": {"Ni": 13.1, "Ag": 17.5, "Zn": 12.9}}, "structure": {"cell": {"a": 3.765, "c": 11.265}, "sites": [["Ni", "2g", 0, 0, 0.3409], ["Ag", "1a", 0, 0, 0], ["Zn", "1c", 0.5, 0.5, 0], ["Zn", "2e", 0, 0.5, 0.5], ["Zn", "2h", 0.5, 0.5, 0.3402], ["Zn", "4i", 0, 0.5, 0.1825]], "relaxed_in": "r²SCAN", "starting_structure": "a calculated one from the Alexandria database"}, "ground_state": {"method": "r²SCAN", "program": "our DFT code", "energy_above_hull_meV_per_atom": 57, "magnetic_order": "none"}, "run_times": {"this_property": ["Our DFT code, r²SCAN single point with Bader charges (12 atoms, 588 k-points): 31 s on 4 vCPUs (AMD EPYC)."]}}